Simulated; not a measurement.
{"formula": "La2ZnTiO6", "space_group": "P2_1/c", "property": "shifts of the vibrations at Γ with pressure", "method": {"name": "harmonic modes at Γ, from force constants by perturbation theory in r²SCAN, in cells with 2% less and more volume, with the shape and atoms relaxed", "program": "The DFT code, with our own scripts for the modes and their slopes", "known_error": "In our tests on 14 insulators without moments, half of 62 measured slopes, all under 10 cm⁻¹ per GPa, were met within 0.4, and nine in ten within 1.1."}, "notes": ["A Grüneisen parameter is −d ln ν/d ln V, and a slope is that times the frequency over the bulk modulus, both at zero pressure and 0 K.", "In our tests, two codes' Grüneisen parameters differed by up to 0.15 for lines above 170 cm⁻¹, and mostly by up to 0.4 for those from 90 to 150, and none under 90 was compared. For a line near 90 cm⁻¹ that pressure softens fast, they were −5.9 and −4.4.", "Polar modes are taken at their transverse frequencies.", "The cell's angles change too, so the axes' changes needn't add up to the volume's.", "The remaining notes are on the crystal's structure and ground state.", "In a wide-gap oxide of Ti, V, Nb, Ta, Mo or W, the gap in r²SCAN is typically 0 to 15% below the measured edge of absorption, by our tests."], "values": {"highest_mode_slope_cm-1_per_GPa": 6.4, "highest_mode_gruneisen_parameter": 1.49, "least_gruneisen_parameter_of_modes_from_50_cm-1": -1.22, "modes": [{"frequency_cm-1": 83, "symmetry": "Au", "allowed_in": "infrared", "gruneisen_parameter": 1.5, "slope_cm-1_per_GPa": 0.8, "kinetic_energy_and_motion": "La 91%"}, {"frequency_cm-1": 91, "symmetry": "Ag", "allowed_in": "Raman", "gruneisen_parameter": -0.1, "slope_cm-1_per_GPa": -0.1, "kinetic_energy_and_motion": "La 91%"}, {"frequency_cm-1": 97, "symmetry": "Bu", "allowed_in": "infrared", "gruneisen_parameter": 2.1, "slope_cm-1_per_GPa": 1.3, "kinetic_energy_and_motion": "La 83%"}, {"frequency_cm-1": 99, "symmetry": "Au", "allowed_in": "infrared", "gruneisen_parameter": 2.6, "slope_cm-1_per_GPa": 1.6, "kinetic_energy_and_motion": "La 81%"}, {"frequency_cm-1": 103, "symmetry": "Bg", "allowed_in": "Raman", "gruneisen_parameter": 1.1, "slope_cm-1_per_GPa": 0.7, "kinetic_energy_and_motion": "La 96%"}, {"frequency_cm-1": 126, "symmetry": "Ag", "allowed_in": "Raman", "gruneisen_parameter": 1.4, "slope_cm-1_per_GPa": 1.1, "kinetic_energy_and_motion": "La 66%, O 34%"}, {"frequency_cm-1": 135, "symmetry": "Ag", "allowed_in": "Raman", "gruneisen_parameter": 2.1, "slope_cm-1_per_GPa": 1.7, "kinetic_energy_and_motion": "La 97%"}, {"frequency_cm-1": 142, "symmetry": "Bu", "allowed_in": "infrared", "gruneisen_parameter": 2.7, "slope_cm-1_per_GPa": 2.3, "kinetic_energy_and_motion": "Zn 69%"}, {"frequency_cm-1": 142, "symmetry": "Bg", "allowed_in": "Raman", "gruneisen_parameter": 1.2, "slope_cm-1_per_GPa": 1.0, "kinetic_energy_and_motion": "La 99%"}, {"frequency_cm-1": 146, "symmetry": "Au", "allowed_in": "infrared", "gruneisen_parameter": 2.2, "slope_cm-1_per_GPa": 2.0, "kinetic_energy_and_motion": "Zn 68%"}, {"frequency_cm-1": 152, "symmetry": "Bu", "allowed_in": "infrared", "gruneisen_parameter": 2.2, "slope_cm-1_per_GPa": 2.1, "kinetic_energy_and_motion": "O 51%, La 28%"}, {"frequency_cm-1": 153, "symmetry": "Au", "allowed_in": "infrared", "gruneisen_parameter": 2.3, "slope_cm-1_per_GPa": 2.1, "kinetic_energy_and_motion": "Zn 58%, La 27%"}, {"frequency_cm-1": 156, "symmetry": "Bg", "allowed_in": "Raman", "gruneisen_parameter": -1.2, "slope_cm-1_per_GPa": -1.1, "kinetic_energy_and_motion": "O 71%, La 29%"}, {"frequency_cm-1": 157, "symmetry": "Bu", "allowed_in": "infrared", "gruneisen_parameter": 2.1, "slope_cm-1_per_GPa": 2.0, "kinetic_energy_and_motion": "La 36%, Zn 36%, O 22%"}, {"frequency_cm-1": 160, "symmetry": "Au", "allowed_in": "infrared", "gruneisen_parameter": 1.6, "slope_cm-1_per_GPa": 1.6, "kinetic_energy_and_motion": "Zn 53%, O 21%"}, {"frequency_cm-1": 170, "symmetry": "Bg", "allowed_in": "Raman", "gruneisen_parameter": 1.4, "slope_cm-1_per_GPa": 1.4, "kinetic_energy_and_motion": "La 54%, O 46%"}, {"frequency_cm-1": 184, "symmetry": "Bg", "allowed_in": "Raman", "gruneisen_parameter": -1.22, "slope_cm-1_per_GPa": -1.4, "kinetic_energy_and_motion": "O 91%"}, {"frequency_cm-1": 186, "symmetry": "Ag", "allowed_in": "Raman", "gruneisen_parameter": 0.58, "slope_cm-1_per_GPa": 0.7, "kinetic_energy_and_motion": "O 59%, La 41%"}, {"frequency_cm-1": 190, "symmetry": "Au", "allowed_in": "infrared", "gruneisen_parameter": 3.21, "slope_cm-1_per_GPa": 3.7, "kinetic_energy_and_motion": "Zn 49%, O 46%"}, {"frequency_cm-1": 191, "symmetry": "Bu", "allowed_in": "infrared", "gruneisen_parameter": 3.95, "slope_cm-1_per_GPa": 4.6, "kinetic_energy_and_motion": "O 51%, Zn 47%"}, {"frequency_cm-1": 197, "symmetry": "Bu", "allowed_in": "infrared", "gruneisen_parameter": 2.73, "slope_cm-1_per_GPa": 3.3, "kinetic_energy_and_motion": "Zn 67%, O 29%"}, {"frequency_cm-1": 213, "symmetry": "Au", "allowed_in": "infrared", "gruneisen_parameter": 2.63, "slope_cm-1_per_GPa": 3.4, "kinetic_energy_and_motion": "O 73%, Zn 19%"}, {"frequency_cm-1": 227, "symmetry": "Bu", "allowed_in": "infrared", "gruneisen_parameter": 2.24, "slope_cm-1_per_GPa": 3.1, "kinetic_energy_and_motion": "O 57%, Ti 22%"}, {"frequency_cm-1": 228, "symmetry": "Au", "allowed_in": "infrared", "gruneisen_parameter": 1.5, "slope_cm-1_per_GPa": 2.1, "kinetic_energy_and_motion": "O 65%, Ti 24%"}, {"frequency_cm-1": 252, "symmetry": "Ag", "allowed_in": "Raman", "gruneisen_parameter": 0.44, "slope_cm-1_per_GPa": 0.7, "kinetic_energy_and_motion": "O 98%"}, {"frequency_cm-1": 271, "symmetry": "Bu", "allowed_in": "infrared", "gruneisen_parameter": 1.29, "slope_cm-1_per_GPa": 2.1, "kinetic_energy_and_motion": "O 93%"}, {"frequency_cm-1": 277, "symmetry": "Au", "allowed_in": "infrared", "gruneisen_parameter": 1.65, "slope_cm-1_per_GPa": 2.8, "kinetic_energy_and_motion": "O 78%"}, {"frequency_cm-1": 284, "symmetry": "Au", "allowed_in": "infrared", "gruneisen_parameter": 0.72, "slope_cm-1_per_GPa": 1.2, "kinetic_energy_and_motion": "O 61%, Ti 35%"}, {"frequency_cm-1": 289, "symmetry": "Bg", "allowed_in": "Raman", "gruneisen_parameter": 1.95, "slope_cm-1_per_GPa": 3.4, "kinetic_energy_and_motion": "O 91%"}, {"frequency_cm-1": 304, "symmetry": "Bu", "allowed_in": "infrared", "gruneisen_parameter": 0.82, "slope_cm-1_per_GPa": 1.5, "kinetic_energy_and_motion": "O 82%"}, {"frequency_cm-1": 306, "symmetry": "Ag", "allowed_in": "Raman", "gruneisen_parameter": 0.94, "slope_cm-1_per_GPa": 1.8, "kinetic_energy_and_motion": "O 98%"}, {"frequency_cm-1": 322, "symmetry": "Au", "allowed_in": "infrared", "gruneisen_parameter": 1.46, "slope_cm-1_per_GPa": 2.9, "kinetic_energy_and_motion": "O 67%, Ti 25%"}, {"frequency_cm-1": 342, "symmetry": "Bu", "allowed_in": "infrared", "gruneisen_parameter": 1.5, "slope_cm-1_per_GPa": 3.1, "kinetic_energy_and_motion": "Ti 53%, O 38%"}, {"frequency_cm-1": 345, "symmetry": "Ag", "allowed_in": "Raman", "gruneisen_parameter": 0.54, "slope_cm-1_per_GPa": 1.1, "kinetic_energy_and_motion": "O 99%"}, {"frequency_cm-1": 355, "symmetry": "Au", "allowed_in": "infrared", "gruneisen_parameter": 1.04, "slope_cm-1_per_GPa": 2.3, "kinetic_energy_and_motion": "Ti 67%, O 27%"}, {"frequency_cm-1": 357, "symmetry": "Bu", "allowed_in": "infrared", "gruneisen_parameter": 0.92, "slope_cm-1_per_GPa": 2.0, "kinetic_energy_and_motion": "Ti 67%, O 28%"}, {"frequency_cm-1": 361, "symmetry": "Bu", "allowed_in": "infrared", "gruneisen_parameter": 0.99, "slope_cm-1_per_GPa": 2.2, "kinetic_energy_and_motion": "Ti 53%, O 41%"}, {"frequency_cm-1": 373, "symmetry": "Bg", "allowed_in": "Raman", "gruneisen_parameter": 1.06, "slope_cm-1_per_GPa": 2.4, "kinetic_energy_and_motion": "O 98%"}, {"frequency_cm-1": 411, "symmetry": "Au", "allowed_in": "infrared", "gruneisen_parameter": 0.79, "slope_cm-1_per_GPa": 2.0, "kinetic_energy_and_motion": "O 53%, Ti 39%"}, {"frequency_cm-1": 419, "symmetry": "Ag", "allowed_in": "Raman", "gruneisen_parameter": 2.2, "slope_cm-1_per_GPa": 5.6, "kinetic_energy_and_motion": "O 100%"}, {"frequency_cm-1": 421, "symmetry": "Bg", "allowed_in": "Raman", "gruneisen_parameter": 0.5, "slope_cm-1_per_GPa": 1.3, "kinetic_energy_and_motion": "O 99%"}, {"frequency_cm-1": 427, "symmetry": "Ag", "allowed_in": "Raman", "gruneisen_parameter": 1.01, "slope_cm-1_per_GPa": 2.6, "kinetic_energy_and_motion": "O 100%"}, {"frequency_cm-1": 434, "symmetry": "Bg", "allowed_in": "Raman", "gruneisen_parameter": 2.78, "slope_cm-1_per_GPa": 7.3, "kinetic_energy_and_motion": "O 100%; stretches Ti–O"}, {"frequency_cm-1": 439, "symmetry": "Ag", "allowed_in": "Raman", "gruneisen_parameter": 1.99, "slope_cm-1_per_GPa": 5.3, "kinetic_energy_and_motion": "O 100%; stretches Ti–O"}, {"frequency_cm-1": 440, "symmetry": "Bu", "allowed_in": "infrared", "gruneisen_parameter": 0.3, "slope_cm-1_per_GPa": 0.8, "kinetic_energy_and_motion": "O 78%, Ti 17%"}, {"frequency_cm-1": 448, "symmetry": "Ag", "allowed_in": "Raman", "gruneisen_parameter": 2.16, "slope_cm-1_per_GPa": 5.9, "kinetic_energy_and_motion": "O 100%; stretches Ti–O"}, {"frequency_cm-1": 452, "symmetry": "Au", "allowed_in": "infrared", "gruneisen_parameter": 1.95, "slope_cm-1_per_GPa": 5.4, "kinetic_energy_and_motion": "O 97%"}, {"frequency_cm-1": 484, "symmetry": "Bu", "allowed_in": "infrared", "gruneisen_parameter": 2.43, "slope_cm-1_per_GPa": 7.2, "kinetic_energy_and_motion": "O 92%; stretches Ti–O"}, {"frequency_cm-1": 499, "symmetry": "Au", "allowed_in": "infrared", "gruneisen_parameter": 2.09, "slope_cm-1_per_GPa": 6.3, "kinetic_energy_and_motion": "O 96%; stretches Ti–O"}, {"frequency_cm-1": 503, "symmetry": "Bg", "allowed_in": "Raman", "gruneisen_parameter": 0.79, "slope_cm-1_per_GPa": 2.4, "kinetic_energy_and_motion": "O 100%"}, {"frequency_cm-1": 507, "symmetry": "Au", "allowed_in": "infrared", "gruneisen_parameter": 2.21, "slope_cm-1_per_GPa": 6.8, "kinetic_energy_and_motion": "O 93%; stretches Ti–O"}, {"frequency_cm-1": 512, "symmetry": "Bu", "allowed_in": "infrared", "gruneisen_parameter": 2.07, "slope_cm-1_per_GPa": 6.5, "kinetic_energy_and_motion": "O 96%; stretches Ti–O"}, {"frequency_cm-1": 531, "symmetry": "Bu", "allowed_in": "infrared", "gruneisen_parameter": 1.92, "slope_cm-1_per_GPa": 6.2, "kinetic_energy_and_motion": "O 96%; stretches Ti–O"}, {"frequency_cm-1": 553, "symmetry": "Au", "allowed_in": "infrared", "gruneisen_parameter": 1.23, "slope_cm-1_per_GPa": 4.2, "kinetic_energy_and_motion": "O 73%, Ti 26%; stretches Ti–O"}, {"frequency_cm-1": 611, "symmetry": "Bg", "allowed_in": "Raman", "gruneisen_parameter": 1.67, "slope_cm-1_per_GPa": 6.2, "kinetic_energy_and_motion": "O 98%; stretches Ti–O"}, {"frequency_cm-1": 678, "symmetry": "Bg", "allowed_in": "Raman", "gruneisen_parameter": 1.42, "slope_cm-1_per_GPa": 5.8, "kinetic_energy_and_motion": "O 100%; stretches Ti–O"}, {"frequency_cm-1": 700, "symmetry": "Ag", "allowed_in": "Raman", "gruneisen_parameter": 1.49, "slope_cm-1_per_GPa": 6.4, "kinetic_energy_and_motion": "O 100%; stretches Ti–O"}], "bulk_modulus_GPa": 164, "percent_change_of_axes_for_1_percent_of_volume": {"a": 0.24, "b": 0.45, "c": 0.29}}, "structure": {"cell": {"a": 5.568, "b": 5.629, "c": 9.651, "beta": 125.17}, "sites": [["La", "4e", 0.2572, 0.0387, 0.7492], ["Zn", "2a", 0, 0, 0], ["Ti", "2d", 0.5, 0, 0.5], ["O", "4e", 0.1773, 0.0205, 0.2588], ["O", "4e", 0.2628, 0.7023, 0.0421], ["O", "4e", 0.3433, 0.2192, 0.0446]], "relaxed_in": "r²SCAN", "starting_structure": "a measured one from the Crystallography Open Database"}, "ground_state": {"method": "r²SCAN", "program": "dft", "energy_above_hull_meV_per_atom": 0, "magnetic_order": "none"}, "notes_on_the_results": {"notes": ["A separate calculation of its harmonic spectrum, by frozen waves, found no imaginary mode at its own wavevectors."]}, "run_times": {"this_property": ["r²SCAN relaxation in a fixed cell, 7 runs (20 atoms, 150 k-points): from 15 s (2 steps) to 35 s (4 steps) on 16 vCPUs (AMD EPYC), summing to 2.8 min.", "r²SCAN DFPT Γ-point phonons with their ground state, 3 runs (20 atoms, 36 k-points): 33 to 77 s each on 16 vCPUs, summing to 2.4 min.", "Together these used 83 vCPU-minutes."]}}